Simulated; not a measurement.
{"formula": "RbNa2B6O10Br", "space_group": "Pnma", "property": "electric field gradients and quadrupole couplings", "method": {"name": "r²SCAN", "program": "dft", "known_error": "In our tests on 74 crystals, 83 quadrupole couplings of various elements lay typically 10% from the measured ones, and within 25% four times in five, though small ones can be far off."}, "notes": ["The gradients are for atoms at rest. Vzz is the tensor's principal value of largest size. A coupling is the size of eQVzz/h, for the isotope's tabulated quadrupole moment Q (Stone, IAEA, INDC(NDS)-0833, 2021). A site's number counts its element's sites in the structure's order.", "The remaining notes are on the crystal's structure and ground state.", "The gap in r²SCAN is typically 20 to 30% too narrow, by our tests."], "caution": "Some of these results are doubtful; see the notes after them.", "structure": {"cell": {"a": 12.754, "b": 9.521, "c": 8.488}, "sites": [["Rb", "4a", 0, 0, 0], ["Na", "4b", 0, 0, 0.5], ["Na", "4c", 0.2018, 0.25, 0.248], ["B", "4c", 0.17, 0.25, 0.6089], ["B", "4c", 0.4744, 0.25, 0.8021], ["B", "8d", 0.1926, 0.6134, 0.2808], ["B", "8d", 0.235, 0.0116, 0.5333], ["O", "4c", 0.0804, 0.25, 0.7106], ["O", "4c", 0.2692, 0.25, 0.7067], ["O", "8d", 0.0785, 0.6252, 0.3017], ["O", "8d", 0.1719, 0.126, 0.5051], ["O", "8d", 0.2089, 0.4992, 0.1699], ["O", "8d", 0.2468, 0.5932, 0.4274], ["Br", "4c", 0.444, 0.25, 0.2275]], "relaxed_in": "r²SCAN", "starting_structure": "a measured one from the Crystallography Open Database"}, "values": {"sites": {"Rb": {"Vzz_1e21_V_per_m2": -5.34, "asymmetry": 0.55, "isotope": "87Rb", "quadrupole_coupling_size_MHz": 17.2, "highest_NQR_line_MHz": 9.03}, "Na1": {"Vzz_1e21_V_per_m2": -1.69, "asymmetry": 0.6, "isotope": "23Na", "quadrupole_coupling_size_MHz": 4.26, "highest_NQR_line_MHz": 2.25}, "Na2": {"Vzz_1e21_V_per_m2": 1.05, "asymmetry": 1.0, "isotope": "23Na", "quadrupole_coupling_size_MHz": 2.65, "highest_NQR_line_MHz": 1.53}, "B1": {"Vzz_1e21_V_per_m2": 0.57, "asymmetry": 0.03, "isotope": "11B", "quadrupole_coupling_size_MHz": 0.558, "highest_NQR_line_MHz": 0.279}, "B2": {"Vzz_1e21_V_per_m2": 2.59, "asymmetry": 0.08, "isotope": "11B", "quadrupole_coupling_size_MHz": 2.54, "highest_NQR_line_MHz": 1.27}, "B3": {"Vzz_1e21_V_per_m2": 0.73, "asymmetry": 0.36, "isotope": "11B", "quadrupole_coupling_size_MHz": 0.72, "highest_NQR_line_MHz": 0.368}, "B4": {"Vzz_1e21_V_per_m2": 2.46, "asymmetry": 0.21, "isotope": "11B", "quadrupole_coupling_size_MHz": 2.41, "highest_NQR_line_MHz": 1.21}, "O1": {"Vzz_1e21_V_per_m2": 10.8, "asymmetry": 0.85, "isotope": "17O", "quadrupole_coupling_size_MHz": 6.7, "highest_NQR_line_MHz": 1.81}, "O2": {"Vzz_1e21_V_per_m2": -12.7, "asymmetry": 0.04, "isotope": "17O", "quadrupole_coupling_size_MHz": 7.84, "highest_NQR_line_MHz": 2.35}, "O3": {"Vzz_1e21_V_per_m2": 8.25, "asymmetry": 0.28, "isotope": "17O", "quadrupole_coupling_size_MHz": 5.11, "highest_NQR_line_MHz": 1.51}, "O4": {"Vzz_1e21_V_per_m2": 8.44, "asymmetry": 0.2, "isotope": "17O", "quadrupole_coupling_size_MHz": 5.23, "highest_NQR_line_MHz": 1.56}, "O5": {"Vzz_1e21_V_per_m2": 8.22, "asymmetry": 0.35, "isotope": "17O", "quadrupole_coupling_size_MHz": 5.09, "highest_NQR_line_MHz": 1.49}, "O6": {"Vzz_1e21_V_per_m2": 9.29, "asymmetry": 0.24, "isotope": "17O", "quadrupole_coupling_size_MHz": 5.75, "highest_NQR_line_MHz": 1.71}, "Br": {"Vzz_1e21_V_per_m2": 0.9, "asymmetry": 0.51, "Vzz_axis": "at 29° to its shortest bond (to Na)", "isotope": "79Br", "quadrupole_coupling_size_MHz": 6.74, "highest_NQR_line_MHz": 3.51}}}, "ground_state": {"method": "r²SCAN", "program": "dft", "energy_above_hull_meV_per_atom": 0, "magnetic_order": "none"}, "notes_on_the_results": {"notes": ["By Löwdin's projections, Br's p orbital along the axis of Vzz holds 1.91 electrons, and the two across it 1.91 each on average. These counts move charge from anions to cations, so they compare only between sites with like neighbours, and to about 0.03 electron. In our tests an imbalance of under 0.2 electron followed the gradient poorly.", "Where the asymmetry is near 1, Vzz's sign and axis say little."]}, "run_times": {"this_property": ["r²SCAN single point with electric field gradients (80 atoms, 36 k-points): 13 s on 16 vCPUs (AMD EPYC).", "r²SCAN single point (80 atoms, 36 k-points): 56 s on 16 vCPUs (Intel Xeon).", "Together these used 18 vCPU-minutes."]}}